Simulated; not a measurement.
{"formula": "AgCd2GaSe4", "space_group": "I-42m", "property": "point defect", "of": {"defect": "Ag on Cd's site"}, "method": {"name": "HSE06 supercell at one k-point, with the atoms held where r²SCAN+rVV10 left them after a search in PBEsol, and corrected for its size", "program": "VASP 6.6.1, with our DFT code for the band gap and the permittivities, and pydefect 0.10.1 for the correction", "known_error": "This sort of defect wasn't checked systematically, but donors' levels deeper than 0.1 eV were 0.3 eV from measured ones on average, and anion vacancies' 0.5 eV."}, "notes": ["Charges from +3 to −3 were calculated, in a supercell of 48 atoms whose images lie 11.2 Å apart. There, at one mean-value k-point, away from Γ, VASP relaxed 18 defect structures with PBEsol, and then, with r²SCAN+rVV10, the best at each charge that the defect held. A relaxation stops, often at its first step in the second functional, once it is predicted to gain under 4 meV more in the first or 8 meV in the second, and that gain is counted. One that runs out of steps may have up to 50 meV left. The size correction (after Kumagai and Oba) uses a static permittivity of 10.1 to 10.2 by axis.", "Where Ag has a partly filled d or f shell, its levels are less sure, since its structures and spins come from semilocal functionals, and a hybrid too can misplace such a shell.", "Only the nearest neighbours are listed, so longer bonds may be left out.", "The remaining notes are on the crystal's structure and ground state.", "r²SCAN+rVV10 puts Cu's and Ag's filled d levels too high, so such a compound's gap is typically 0.6 to 1.1 eV too narrow, and can close."], "values": {"host_band_gap_eV": 1.44, "stable_charges": [0, -1], "transition_levels": [{"charges": "0/-1", "above_valence_band_eV": 0.32, "below_conduction_band_eV": 1.12}]}, "structure": {"cell": {"a": 6.053, "c": 11.533}, "sites": [["Ag", "2a", 0, 0, 0], ["Cd", "4d", 0, 0.5, 0.25], ["Ga", "2b", 0, 0, 0.5], ["Se", "8i", 0.2334, 0.2334, 0.383]], "relaxed_in": "r²SCAN+rVV10", "starting_structure": "a calculated one from the Alexandria database"}, "ground_state": {"method": "r²SCAN+rVV10", "program": "our DFT code", "energy_above_hull_meV_per_atom": 2, "magnetic_order": "none"}, "notes_on_the_results": {"notes": ["VASP then ran HSE06 on three of the defect's structures and on the perfect cell, with the atoms held. Those are the states that were stable in r²SCAN or might become so, with any other spin that lay lowest in PBEsol but that neither of the two could hold, and the hybrid hasn't tested any other charge. The valence-band top is the perfect cell's highest level, moved by r²SCAN's step from its k-point to the true top, and the gap of 1.4 eV is HSE06's by our DFT code.", "As the Fermi level rises through the gap, the defect's charge goes from 0 to −1. (0/−1) lies 0.32 eV above the valence-band top and 1.12 eV below the conduction-band bottom. No positive state was found to be stable in the gap (though the crossing (+1/0) lies only 0.04 eV inside the valence band).", "Counting from the valence-band top, the study from r²SCAN+rVV10's energies, in the same gap, has (0/−1) at 0.51 eV.", "At a charge of −1, it has 4 Se at 2.60 Å, where Cd had 4 Se at 2.64 Å. At a charge of 0, with one unpaired electron and 53% of the atoms' spin on four Se and one Ag, it has 4 Se at 2.59 Å, where Cd had 4 Se at 2.64 Å."]}, "run_times": {"this_property": ["Our DFT code, r²SCAN single point, 2 runs (8 atoms): 9 s (75 k-points) and 14 s (200 k-points) on 4 vCPUs (AMD EPYC).", "Our DFT code, r²SCAN single point with band energies, 3 runs (8 atoms, 5×5×5 k-mesh): from 10 s (bands at 3 k-points) to 25 s (bands at 70 k-points) on 4 vCPUs (AMD EPYC), summing to 47 s.", "Our DFT code, HSE06 single point with band energies (8 atoms, 75 k-points, bands at 1 k-point): 47 s on 16 vCPUs (AMD EPYC).", "Our DFT code, r²SCAN DFPT Γ-point phonons, permittivity and Born charges with their ground state (8 atoms, 5×5×5 k-mesh, further k-points of its own for the field's response): 67 s on 16 vCPUs (AMD EPYC).", "pydefect, finite-size charge corrections, 26 runs: 2 to 4 s each on 4 vCPUs (AMD EPYC), summing to 66 s.", "Its runs, timed or not, include those on the perfect crystal, and the semilocal search for the defect's structures."]}}